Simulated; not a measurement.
{"formula": "La3Pt4Al4", "space_group": "Immm", "property": "relaxed structure and formation energy", "method": {"name": "r²SCAN", "program": "our DFT code", "known_error": "On alloys and other crystals with few anions or none in our tests, it missed measured formation enthalpies by 0.05 eV per atom and volumes by 1.5% on average. Its competing phases and elements may have used one too. Put on one zero, their energies agreed within 0.13 meV per atom in nine of ten, but about one magnetic run in fifty ended in another state."}, "notes": ["A learned potential took the relaxation's first steps, and DFT finished it. No distortion of lower symmetry was looked for, except any that an order of spins or orbitals brings, so the crystal may be unstable against one.", "The values with spin–orbit coupling rest on a further run, with no atom moved. All the others leave it out. In our tests on six compounds, our DFT code and VASP differed by 0.01 eV per atom on average in the coupling's effect on the formation energy.", "The hull is built from a list of measured and predicted phases of these elements, in the same method. Most of those were relaxed by a learned potential and then loosely by DFT, which in a few left the potential's cell as it was.", "In our tests the cohesive energies of 22 transition metals missed by 0.4 eV per atom on average, and a compound carries its elements' errors in proportion.", "The states at the Fermi level are averaged over about 0.1 eV.", "A label such as La1 counts that element's sites, in the structure's order.", "The formation energy is relative to double hcp La, fcc Pt and fcc Al.", "Our list of phases has no other structure of this formula, so none was compared."], "values": {"formation_energy_eV_per_atom": -1.185, "energy_above_hull_meV_per_atom": 0, "cohesive_energy_eV_per_atom": 5.63, "band_gap_eV": 0.0, "states_at_fermi_level_per_eV_per_atom": 0.43, "unenhanced_sommerfeld_coefficient_mJ_per_K2_per_mol_of_atoms": 1.02, "density_g_per_cm3": 9.6, "volume_Å3_per_atom": 20.52, "magnetic_order": "none", "formation_energy_with_spin_orbit_eV_per_atom": -1.17, "band_gap_with_spin_orbit_eV": 0.0, "states_at_fermi_level_with_spin_orbit_per_eV_per_atom": 0.45, "dimensions_of_bonding": 3, "is_polar": false, "nearest_neighbours_Å": {"Pt–Al": 2.61, "La–Pt": 2.96}, "neighbours": {"La1": "6 Pt (4 at 2.96 and 2 at 3.19 Å)", "La2": "6 Pt at 3.15 Å, 6 Al (4 at 3.24 and 2 at 3.25 Å) and 1 La at 3.39 Å", "Pt1": "2 Al at 2.70 Å, 6 La (2 at 2.96 and 4 at 3.15 Å) and 1 Pt at 3.24 Å", "Pt2": "6 Al (4 at 2.61 and 2 at 2.68 Å) and 3 La (2 at 3.15 and 1 at 3.19 Å)", "Al": "4 Pt (2 at 2.61, 1 at 2.68 and 1 at 2.70 Å), 3 Al (1 at 2.86 and 2 at 3.02 Å) and 3 La (2 at 3.24 and 1 at 3.25 Å)"}, "lowest_mixture_of_other_formulas": [{"formula": "LaPtAl", "space_group": "Pnma", "share_of_atoms": 0.545, "formation_energy_eV_per_atom": -1.125, "structure_is_from": "the Materials Project"}, {"formula": "LaPt2Al2", "space_group": "I4/mmm", "share_of_atoms": 0.455, "formation_energy_eV_per_atom": -1.206, "structure_is_from": "Alexandria"}], "energy_above_that_mixture_meV_per_atom": -23}, "structure": {"cell": {"a": 4.218, "b": 7.406, "c": 14.451}, "sites": [["La", "2a", 0, 0, 0], ["La", "4j", 0.5, 0, 0.3829], ["Pt", "4h", 0, 0.2189, 0.5], ["Pt", "4i", 0, 0, 0.2208], ["Al", "8l", 0, 0.307, 0.3189]], "relaxed_in": "r²SCAN", "before_relaxation": {"source": "a calculated one from the Alexandria database", "space_group": "Immm", "cell": {"a": 4.249, "b": 7.39, "c": 14.477}, "sites": [["La", "2a", 0, 0, 0], ["La", "4j", 0.5, 0, 0.3821], ["Pt", "4h", 0, 0.2163, 0.5], ["Pt", "4i", 0, 0, 0.22], ["Al", "8l", 0, 0.3063, 0.3201]]}}, "notes_on_the_results": {"notes": ["The relaxed crystal is itself among the listed phases, one from Alexandria.", "No lower state came from starting with parallel or opposed spins."]}, "run_times": {"relaxation_and_ground_state": ["The learned potential PET-MAD, first guess at the structure, which DFT may not use (11 atoms): 14 s on 4 vCPUs (AMD EPYC).", "Our DFT code, r²SCAN single point, 9 runs (11 atoms): from 11 s (48 k-points, spin-polarised) to 30 s (135 k-points, spin-polarised, light settings) on 4 vCPUs (AMD EPYC), summing to 3.0 min.", "Our DFT code, r²SCAN single point, 4 runs: from 12 s (11 atoms, 432 k-points) to 27 s (22 atoms, 120 k-points, spin-polarised, light settings) on 16 vCPUs (AMD EPYC), summing to 72 s.", "Our DFT code, r²SCAN relaxation (11 atoms, 192 k-points, 5 steps): 21 s on 16 vCPUs (AMD EPYC).", "Our DFT code, r²SCAN single point with band energies (11 atoms, 192 k-points, bands at 171 k-points): 15 s on 16 vCPUs (AMD EPYC).", "Our DFT code, r²SCAN single point with density of states (11 atoms, 80 k-points, 640-point k-mesh for the density of states): 11 s on 16 vCPUs (AMD EPYC).", "Our DFT code, r²SCAN+SOC single point with density of states (11 atoms, 80 k-points, 640-point k-mesh for the density of states): 33 s on 16 vCPUs (AMD EPYC).", "Together these used 53 vCPU-minutes."]}}